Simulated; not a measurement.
{"formula": "Ca8Au2N3", "space_group": "C2/m", "property": "orbital make-up of the electronic states", "method": {"name": "r²SCAN, with Löwdin's projections of the states", "program": "our DFT code", "known_error": "In our tests on 61 crystals, our DFT code and VASP agreed within 0.05 eV on a centre and 1 point on a share nine times in ten, but another choice of orbitals often changes a share by 10 to 60% of itself, and typically moves a centre by 0.1 eV, or by 0.3 for an early metal's d and 0.7 for a metal's p."}, "notes": ["Our DFT code projects the states on free atoms' orbitals, made orthogonal by Löwdin's method, and our own script averages over energy, so counts and shares are approximate.", "A shell's centre is the mean energy of the middle 80% of its filled states, over all its element's atoms, and its marks are the means around their 10% and 90% points. Its count includes its share of the bonds, so a formally empty shell has one too.", "What a shell has below the lowest energy that is counted, as in the 2s bands of N, O and F, is left out, so its count can be short.", "Energies are from the Fermi level, and states are counted down to −12 eV. A shell may have gaps between its marks, so its centre is a mean and needn't be a level. Weight in a distant band can pull a mark far out, and the centre too.", "Densities of states are of both spins, and are converged to about 5%, except beside narrow peaks and in dips. Those at the Fermi level are averaged over about 0.1 eV, so beside a steep edge they take in its tail.", "The empty d shell of Ca is projected on for the shares, and not for the counts.", "The d shell of Ca is wide enough to take in part of the neighbours' states, so its weight at the Fermi level can be too high.", "These states are calculated without spin–orbit coupling, which would split Au 5d."], "caution": "Some of these results are doubtful; see the notes after them.", "values": {"filled_shells": {"Au 5d": {"electrons_per_atom": 9.9, "centre_eV": -4.76, "lower_mark_eV": -4.9, "upper_mark_eV": -4.5}, "N 2p": {"electrons_per_atom": 4.9, "centre_eV": -2.3, "lower_mark_eV": -2.8, "upper_mark_eV": -1.7}}, "states_at_the_fermi_level_per_eV_per_atom": 0.29, "mean_states_per_eV_per_atom_in_ranges_from_the_fermi_level": {"−1.5 to 0 eV": 0.26, "−0.3 to 0 eV": 0.38, "0 to 0.3 eV": 0.21, "0 to 1.5 eV": 0.37}, "shares_at_the_fermi_level_percent": {"Ca 3d": 45, "N 2p": 7, "Au 5d": 1, "the rest": 47}, "states_at_the_fermi_level_per_eV_per_atom_of_its_element": {"Ca 3d": 0.21, "Au 5d": 0.018, "N 2p": 0.081}}, "structure": {"cell": {"a": 14.11, "b": 7.36, "c": 6.375, "beta": 108.86}, "sites": [["Ca", "4i", 0.0964, 0, 0.3976], ["Ca", "4i", 0.3952, 0, 0.542], ["Ca", "8j", 0.0979, 0.226, 0.8895], ["Au", "4i", 0.2672, 0, 0.8309], ["N", "2a", 0, 0, 0], ["N", "4h", 0, 0.2527, 0.5]], "relaxed_in": "r²SCAN", "starting_structure": "a calculated one from the Alexandria database"}, "ground_state": {"method": "r²SCAN", "program": "our DFT code", "energy_above_hull_meV_per_atom": 61, "magnetic_order": "none"}, "notes_on_the_results": {"notes": ["Within 1.5 eV of the Fermi level the density of states, per eV and atom and averaged over about 0.1 eV, is highest (0.67) at +0.60 eV. It stays above half of that from +0.43 to +1.33 eV. Unaveraged, it is under 0.002, as in a gap or a very light band, from about −1.82 to −1.47 eV.", "The rest of the states lies in shells that aren't named, such as most elements' outer s, or in no orbital, as between the atoms. At the Fermi level it is so large that the named shells are a poor description. Most metals' empty p shells aren't projected on, so their neighbours' counts and shares take in part of that weight."]}, "run_times": {"this_property": ["Our DFT code, r²SCAN single point with density of states, 2 runs (13 atoms, 6×6×6 k-mesh, 1,100-point k-mesh for the density of states): 40 to 46 s each on 16 vCPUs (AMD EPYC).", "Of these, the runs added for the analysis of the shells (methods run: r²SCAN) used 11 vCPU-minutes.", "Of these, the runs added for the analysis of the Fermi level (methods run: r²SCAN) used 12 vCPU-minutes.", "A calculation may also rest on runs that weren't added for it."]}}